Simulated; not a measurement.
{"formula": "Zn(AsF6)2", "space_group": "P-1", "property": "Seebeck coefficient against doping and temperature", "of": {"carriers": "holes"}, "method": {"name": "Boltzmann equation at a constant relaxation time, on HSE06's bands with spin–orbit coupling, as our own script fitted them to its levels and r²SCAN's", "program": "The DFT code and BoltzTraP2 26.3.1", "known_error": "In our only tests with gaps over 1 eV in r²SCAN, on three oxides and TiCoSb, whose gaps reach 2.2 eV, it fell short of all 14 measured coefficients, typically by a third."}, "notes": ["BoltzTraP2 interpolated the bands from 232 k-points that symmetry leaves distinct, and misses further points near the edges by about 2 meV.", "Each mass is that of one parabolic band with as many holes and the same conductivity or Seebeck coefficient.", "The values without an axis are for grains of all orientations side by side. In so low a symmetry the axes are the conductivity's principal ones, which are found anew at each doping and temperature.", "While one sign of carrier conducts, the coefficient depends on how the relaxation time changes with energy, and not on its length. The second set of values has scattering in proportion to the density of states, which in doped crystals missed measurements by more, nearly always falling short, and sometimes had the wrong sign.", "Doping only moves the Fermi level in the static crystal's bands, which is crude at 10²¹ per cm³. Phonon drag and polarons are left out, and whether the crystal can be so doped or so heated isn't calculated.", "The remaining notes are on the crystal's structure and ground state.", "The gap of a halide in r²SCAN+rVV10 is typically 25 to 35% too narrow, by our tests."], "caution": "Some of these results are doubtful; see the notes after them.", "values": {"net_doping_per_cm3": [1e+18, 1e+19, 1e+20, 1e+21], "seebeck_coefficient_microvolt_per_K": {"300 K": [804, 606, 407, 209], "600 K": [869, 670, 472, 274], "900 K": [910, 712, 513, 315]}, "seebeck_coefficient_with_scattering_by_density_of_states_microvolt_per_K": {"300 K": [758, 560, 362, 169], "600 K": [840, 641, 443, 246], "900 K": [898, 700, 502, 305]}, "seebeck_coefficient_by_axis_microvolt_per_K": {"best conducting": {"300 K": [796, 598, 400, 202], "600 K": [858, 660, 461, 263], "900 K": [900, 702, 503, 305]}, "second": {"300 K": [813, 615, 416, 217], "600 K": [871, 673, 474, 276], "900 K": [906, 707, 509, 310]}, "third": {"300 K": [809, 610, 412, 218], "600 K": [895, 697, 499, 302], "900 K": [942, 744, 545, 348]}}, "conductivity_over_relaxation_time_1e18_per_ohm_m_s": {"300 K": [0.003, 0.029, 0.29, 2.7], "600 K": [0.0015, 0.015, 0.15, 1.4], "900 K": [0.00095, 0.0095, 0.094, 0.91]}, "conductivity_over_relaxation_time_by_axis_1e18_per_ohm_m_s": {"best conducting": {"300 K": [0.0046, 0.046, 0.45, 4.1], "600 K": [0.0021, 0.021, 0.21, 2.0], "900 K": [0.0013, 0.013, 0.13, 1.2]}, "second": {"300 K": [0.003, 0.03, 0.3, 2.8], "600 K": [0.0016, 0.016, 0.16, 1.5], "900 K": [0.001, 0.01, 0.1, 0.97]}, "third": {"300 K": [0.0013, 0.013, 0.13, 1.1], "600 K": [0.00072, 0.0072, 0.072, 0.69], "900 K": [0.00053, 0.0053, 0.053, 0.52]}}, "fermi_level_below_the_valence_band_top_eV": {"300 K": [-0.19, -0.13, -0.07, -0.01], "600 K": [-0.44, -0.33, -0.21, -0.08], "900 K": [-0.71, -0.54, -0.36, -0.18]}, "conductivity_mass_in_electron_masses": {"300 K": [9.5, 9.6, 9.6, 10], "600 K": [19, 19, 19, 20], "900 K": [30, 30, 30, 31]}, "seebeck_mass_in_electron_masses": {"300 K": [11, 11, 11, 10], "600 K": [9.1, 9.1, 9.1, 8.9], "900 K": [8.4, 8.4, 8.4, 8.3]}, "highest_power_factor_over_relaxation_time_1e10_W_per_m_K2_s": {"300 K": 12, "600 K": 10, "900 K": 9.1}, "doping_at_that_power_factor_per_cm3": {"300 K": 1e+21, "600 K": 1e+21, "900 K": 1e+21}, "seebeck_coefficient_at_that_power_factor_microvolt_per_K": {"300 K": 209, "600 K": 274, "900 K": 315}, "gap_of_these_bands_eV": 7.03}, "structure": {"cell": {"a": 4.804, "b": 5.192, "c": 8.325, "alpha": 74.56, "beta": 89.83, "gamma": 62.46}, "sites": [["Zn", "1a", 0, 0, 0], ["As", "2i", 0.2598, 0.5072, 0.7388], ["F", "2i", 0.0206, 0.2723, 0.4304], ["F", "2i", 0.0051, 0.7221, 0.8674], ["F", "2i", 0.0758, 0.2701, 0.7987], ["F", "2i", 0.437, 0.7295, 0.7132], ["F", "2i", 0.4753, 0.7338, 0.0648], ["F", "2i", 0.4846, 0.736, 0.3586]], "relaxed_in": "r²SCAN+rVV10", "starting_structure": "a guess, made by putting other elements into another crystal's structure, and relaxing or resizing it with learned potentials"}, "ground_state": {"method": "r²SCAN+rVV10", "program": "dft", "energy_above_hull_meV_per_atom": 0, "magnetic_order": "none"}, "notes_on_the_results": {"notes": ["The holes are so heavy that they may hop rather than move in bands, which the calculation assumes.", "The bands are r²SCAN's, corrected by a fit to HSE06's own levels at 44 k-points. Near the edges the fit misses a point that is left out of it by about 7 meV, on average.", "The bands have a gap of 7.03 eV, against a gap of 5.38 eV in r²SCAN with spin–orbit coupling.", "Within 0.3 eV of their top, the valence bands have maxima at the zone-boundary point k = (0, 0, 0.5) (one valley), at the zone-boundary point k = (0.5, 0, −0.5) (one valley), at the zone-boundary point k = (0.5, 0.5, 0.5) (one valley, 0.01 eV lower), at a point near k = (0.33, −0.14, 0.12) (2 valleys, 0.08 eV lower) and further off at other points. Here k is in the reciprocal axes of the conventional cell. Valleys with a barrier of under 15 meV between them count as one.", "The highest power factor is sought among the dopings of 10¹⁷ to 10²¹ per cm³ that give the coefficient the carriers' own sign, and leave the Fermi level within 0.5 eV of the gap. At 300, 600 and 900 K it is still rising at one of those limits."]}, "run_times": {"this_property": ["r²SCAN single point (15 atoms, 60 k-points): 11 s on 4 vCPUs (AMD EPYC).", "r²SCAN single point (15 atoms, 224 k-points): 12 s on 16 vCPUs (AMD EPYC).", "r²SCAN single point with band energies, 2 runs (15 atoms, 60 k-points): 5 s (bands at 51 k-points) and 9 s (bands at 192 k-points) on 16 vCPUs (AMD EPYC).", "r²SCAN single point with band energies (15 atoms, 60 k-points, bands at 15 k-points): 10 s on 4 vCPUs (AMD EPYC).", "r²SCAN+SOC single point with band energies, 7 runs (15 atoms, 60 k-points): from 11 s (bands at 4 k-points) to 31 s (bands at 63 k-points) on 16 vCPUs, summing to 2.0 min.", "Gaussian-process model of a hybrid's correction to the bands, 3 runs: 2 s each on 4 vCPUs (AMD EPYC), summing to 6 s.", "HSE06+SOC single point with band energies, 2 runs (15 atoms, 24 k-points, light settings): 61 s (bands at 18 k-points) and 86 s (bands at 12 k-points) on 16 vCPUs (AMD EPYC).", "BoltzTraP2, band interpolation and Boltzmann transport (15 atoms, 16 bands, 232 irreducible k-points): 12 s on 4 vCPUs (AMD EPYC).", "BoltzTraP2, band interpolation and search for valleys (15 atoms, 16 bands, 232 irreducible k-points): 6 s on 4 vCPUs (AMD EPYC).", "Together these used 81 vCPU-minutes."]}}